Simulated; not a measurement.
{"step": "SiH3OCH(CH3)2* → CH3CH(CH3)O* + SiH3*", "face": "Ti₅Si₃(0001)", "about": "Part of a network of reactions for the thermal atomic layer deposition of Ti5Si3 on itself. The slab was cut from the crystal at rev-vdW-DF2's lattice (a = 7.444, c = 5.105 Å), and is 7.7 Å thick, with its lowest 53% of atoms held and Si and Ti outermost. In rev-vdW-DF2 it had the lowest surface energy of 13 endings of 3 low-index faces that aren't polar, each in its smallest cell, at chemical potentials midway between those of the film's equilibria with its two neighbouring solids. It's a magnet in rev-vdW-DF2, with up to 0.3 μB on an atom, and the learned potentials that proposed its structures take no spin. In rev-vdW-DF2's tests of this slab with Cl, CO and an adatom, a finer k-mesh than the energies' moved an energy of adsorption by up to 0.005 eV (0.2%), and more held layers by 0.08 eV (3.8%), where the percentages are of those energies' mean size. The moments lie in the slab's held underside, and the calculated crystal has none. They vary by a few μB a cell with the method and the k-mesh, at little cost in energy. r²SCAN+rVV10 would make the clean slab a stronger magnet, and 10 meV an atom lower than without spin, but that state isn't used.", "method": "Plane-wave PAW DFT in our DFT code. rev-vdW-DF2 made the structures and vibrations, from starts that learned potentials proposed, and r²SCAN+rVV10, optB88-vdW and RPBE are single points on those structures. optB88-vdW is close kin to rev-vdW-DF2, so their agreement shows little, and RPBE has no dispersion, so it binds large fragments too weakly. A star marks what is adsorbed. Each fragment is alone in its cell on a clean face, where a film that grows is crowded and rough. Energies are electronic, with no zero-point energy unless they say so. The slab is Ti54Si36, with its lowest 48 atoms held, in a cell of 1.44 nm² by 25 Å, with a dipole correction. Its k-mesh is 2×2 shifted for structures and 3×3 shifted for energies, which are extrapolated from a Gaussian smearing of 0.2 eV. Each energy had a search for lower electronic states. rev-vdW-DF2's also tested for a magnet, and the other methods have spin only where it found one. Wavenumbers are with the slab held still, so by the reduced mass the stretch of a bond to one of its atoms is too low, by up to about half where that atom is much the lighter. Reactants and products are each at their lowest found, and apart, from runs that aren't among those timed here. For a metal complex that any cycle doses, a whole silane, H2, O2, O3 and N2O, that is only among the forms in which it lands from the gas. Free molecules and solids were relaxed in rev-vdW-DF2 too, in cells and meshes of their own, and each method has one cutoff for them and the slab. Atoms count as bonded within 1.22 times the sum of their covalent radii plus 0.1 Å, and hollows of different stacking aren't told apart.", "search": "The learned potential PET-MAD began 18 scans and 40 guesses with the bonds half made, and refined the lowest, which it also tried at 24 other places. Another learned potential climbed from 32 copies of the lowest tops. DFT tried 3 of the lowest paths, and a lower one may exist. Moves between sites and conformers are taken to be faster than the step. One calculator jumped between all these structures, which is the likely cause of any warning on its trajectory's energy.", "known_errors": ["Against 15 barriers of small molecules on Ru, Rh, Ir and NiAl, derived from measurements (three are those of functionals that match molecular beams, one of them RPBE), the mean absolute error was 0.41 eV (46% of the mean size) in rev-vdW-DF2, 0.50 (55%) in r²SCAN+rVV10, 0.35 (39%) in optB88-vdW and 0.16 (18%) in RPBE. On average rev-vdW-DF2 put the 7 from the gas 0.56 eV (77%) too low, the 5 splittings on the surface 0.29 eV (31%) too low and the 3 recombinations 0.28 eV (22%) too high. In rev-vdW-DF2, 29 differences between them of over 0.2 eV (0.87 on average) were 58% off, and 86% had the right sign. So rev-vdW-DF2 missed our pass mark (0.2 eV and 25%, with differences under 50% off and 85% right in sign). RPBE met it. Trends between faces are barely tested. No measured case had a halogen, a precursor or a large ligand, or was on Mo or a silicide.", "A random 162 steps were searched again on PET-MAD alone, about three times as hard and from another seed. In rev-vdW-DF2 its top was over 0.1 eV lower (about 14% of a typical barrier) in 24, and that much higher in 11. Only 10 of the lower ones were converged saddles that lead to the products, and those were at most 0.5 eV lower.", "As a test of the program alone, VASP made r²SCAN+rVV10 single points on the same structures for 1099 steps of smaller fragments without spin. Its barriers differed from our DFT code's by a mean 0.004 eV (0.6% of their mean size), and by at most 0.03."], "outcome": "The top is a saddle that was converged on DFT's forces, with a negative curvature along its mode. DFT relaxations from its two sides gave the structures before and after it. Those could stop at 0.05 eV/Å, so either may be a shelf and no true minimum.", "top_above_the_reactants_eV": {"rev-vdW-DF2": 0.29, "r²SCAN+rVV10": 0.39, "optB88-vdW": 0.32, "RPBE": 0.28, "range": "0.11 eV, 34% of their mean size (0.10 eV without RPBE)"}, "top_above_the_free_molecule_eV": {"rev-vdW-DF2": -2.68, "r²SCAN+rVV10": -2.78, "optB88-vdW": -2.62, "RPBE": -1.45, "range": "1.33 eV, 56% of their mean size (0.16 eV without RPBE)", "signs": "agree"}, "reaction_energy_eV": {"rev-vdW-DF2": -1.29, "r²SCAN+rVV10": -1.31, "optB88-vdW": -1.24, "RPBE": -0.92, "range": "0.39 eV, 33% of their mean size (0.07 eV without RPBE)", "signs": "agree"}, "rates": {"about": "By transition-state theory, at kT/h over the highest in free energy of the top and the two sides, with no tunnelling, diffusion or count of equivalent paths. Where two fragments meet, a constant is per site, and is to be multiplied by both coverages. The adsorbate's atoms vibrate harmonically on a rigid slab, with imaginary modes and those under 50 cm⁻¹ raised to that, which understates the entropy of what is loosely bound.", "°C": [200, 300, 400], "forward": {"rev-vdW-DF2_zero_point_change_to_the_top_eV": -0.04, "rev-vdW-DF2_prefactor_over_the_top_at_300_°C_per_s": "1.1e+13", "log10_rate_constant_per_s": {"rev-vdW-DF2": [10.3, 10.8, 11.2], "r²SCAN+rVV10": [9.3, 10.0, 10.5], "optB88-vdW": [10.1, 10.7, 11.0], "RPBE": [10.4, 10.9, 11.3], "range": [1.1, 0.9, 0.8], "range_without_RPBE": [1.0, 0.8, 0.7]}}, "backward": {"rev-vdW-DF2_zero_point_change_to_the_top_eV": 0.0, "rev-vdW-DF2_prefactor_over_the_top_at_300_°C_per_s": "7.4e+12", "log10_rate_constant_per_s": {"rev-vdW-DF2": [-4.0, -1.1, 1.0], "r²SCAN+rVV10": [-5.3, -2.1, 0.1], "optB88-vdW": [-3.8, -0.9, 1.2], "RPBE": [0.0, 2.2, 3.8], "range": [5.3, 4.3, 3.7], "range_without_RPBE": [1.5, 1.2, 1.1]}}, "from_the_gas": {"about": "Of an ideal gas that is trapped at every collision, and then either leaves or takes this step, on 15 sites a nm².", "collisions_per_site_and_s_at_10_Pa": [8500.0, 7700.0, 7100.0], "log10_chance_per_collision": {"rev-vdW-DF2": [0.0, 0.0, 0.0], "r²SCAN+rVV10": [0.0, 0.0, 0.0], "optB88-vdW": [0.0, 0.0, 0.0], "RPBE": [0.0, 0.0, 0.0], "range": [0.0, 0.0, 0.0], "range_without_RPBE": [0.0, 0.0, 0.0]}}}, "in_rev-vdW-DF2": {"apart": {"SiH3OCH(CH3)2*": "O to 1 Ti; Si to 3 Ti; H to 1 Ti (×2)", "CH3CH(CH3)O*": "O to 3 Ti", "SiH3*": "Si to 3 Ti; H to 1 Ti (×2)"}, "along_the_path": {"before": {"eV_against_the_top_on_the_structures_mesh": -0.3, "parting_O11–Si12_Å": 1.75, "bonded": "O to 1 Ti; Si to 3 Ti; H to 1 Ti (×2)"}, "top": {"eV_against_the_top_on_the_structures_mesh": 0.0, "parting_O11–Si12_Å": 2.25, "bonded": "O to 1 Ti; Si to 3 Ti; H to 1 Ti (×2)"}, "after": {"eV_against_the_top_on_the_structures_mesh": -0.09, "parting_O11–Si12_Å": 2.76, "bonded": "O to 1 Ti; Si to 3 Ti; H to 1 Ti (×2)"}}, "at_the_top": {"bonds_to_the_slab_Å": {"O11–Ti(s)": [1.86], "Si12–Ti(s)": [2.53, 2.53, 2.69], "H14–Ti(s)": [1.86], "H15–Ti(s)": [1.86]}, "own_bonds_Å": {"C1–C5": 1.52, "C5–C7": 1.52, "C5–O11": 1.44, "O11–Si12": 2.25, "Si12–H13": 1.49, "Si12–H14": 1.65, "Si12–H15": 1.65}, "bader_charge_e": -1.08, "bader_charges_e": {"C1": 0.03, "C5": 0.49, "C7": 0.03, "O11": -1.15, "Si12": 1.37}, "work_function_eV": {"clean": 4.54, "with_it": 4.23}, "d_band_centre_of_the_bonded_atoms_when_clean_eV": 0.95, "moment_of_the_cell_μB": {"clean": 2.07, "with_it": 2.02}, "largest_move_of_a_slab_atom_Å": 0.34, "wavenumbers_cm-1": "153i 39 65 100 130 155 198 221 248 260 324 390 410 426 459 502 672 767 838 902 915 939 1089 1119 1151 1313 1320 1340 1344 1346 1361 1387 1395 1423 1426 1434 1447 2129 2903 2938 2942 3006 3012 3016 3019", "structure_Å": "C1 0.00 0.00 3.48; H2 -0.07 -0.82 2.75; H3 -0.86 0.67 3.33; H4 -0.06 -0.42 4.50; C5 1.31 0.76 3.30; H6 1.35 1.59 4.02; C7 2.55 -0.11 3.47; H8 2.53 -0.95 2.76; H9 2.58 -0.52 4.49; H10 3.46 0.47 3.29; O11 1.33 1.35 1.99; Si12 1.33 3.58 1.73; H13 1.33 3.56 3.22; H14 -0.19 4.23 1.68; H15 2.85 4.24 1.68; Ti(s) 1.33 1.41 0.14; Ti(s) -0.23 4.18 -0.18; Ti(s) 2.89 4.18 -0.18"}}, "doubts": ["Some of these results are doubtful; see the notes after them."], "notes_on_the_results": {"doubts": ["SiH3OCH(CH3)2* has no spin in r²SCAN+rVV10, which would make the slab a stronger magnet. Its energy includes rev-vdW-DF2's change with spin less the clean slab's, of -0.02 eV.", "SiH3OCH(CH3)2* had the program's warning on its electronic state: unconfirmed state.", "CH3CH(CH3)O* has no spin in r²SCAN+rVV10, which would make the slab a stronger magnet. Its energy includes rev-vdW-DF2's change with spin less the clean slab's, of -0.03 eV.", "CH3CH(CH3)O* had the program's warning on its electronic state: unconfirmed state.", "SiH3* has no spin in r²SCAN+rVV10, which would make the slab a stronger magnet. Its energy includes rev-vdW-DF2's change with spin less the clean slab's, of -0.02 eV.", "SiH3* had the program's warning on its electronic state: unconfirmed state.", "The top has no spin in r²SCAN+rVV10, which would make the slab a stronger magnet. Its energy includes rev-vdW-DF2's change with spin less the clean slab's, of -0.01 eV.", "The top had the program's warning on its electronic state: unconfirmed state.", "On PET-MAD the molecule broke as it landed in 12 of 112 tries, so it probably also has a faster way to split than this one."]}, "run_times": ["a search for a fragment's poses with the learned potential PET-MAD (105 atoms): 2,591 s on 16 vCPUs (Intel Xeon).", "a search for a step's saddles with the learned potential PET-MAD (105 atoms): 633 s on 16 vCPUs (AMD EPYC).", "rev-vdW-DF2 search for a saddle and its ends in our DFT code, with the learned potential PET-MAD choosing the steps (105 atoms): 3,191 s on 16 vCPUs (AMD EPYC).", "rev-vdW-DF2 relaxation of a slab in our DFT code (90 atoms): 360 s on 16 vCPUs (AMD EPYC).", "rev-vdW-DF2 single point on a slab in our DFT code, with a search for lower electronic states, 4 runs (90 to 105 atoms): 38 to 9,352 s each on 16 vCPUs (AMD EPYC, Intel Xeon).", "r²SCAN+rVV10 single point on a slab in our DFT code, with a search for lower electronic states, 2 runs (90 to 105 atoms): 179 to 334 s each on 16 vCPUs (AMD EPYC, Intel Xeon).", "optB88-vdW single point on a slab in our DFT code, with a search for lower electronic states (90 atoms): 889 s on 16 vCPUs (AMD EPYC).", "RPBE single point on a slab in our DFT code, with a search for lower electronic states (90 atoms): 1,175 s on 16 vCPUs (AMD EPYC).", "searches for saddles and their ends with a learned potential, and not DFT (105 atoms): 22 s on one shared H100.", "rev-vdW-DF2 single point on a slab in our DFT code, with a search for lower electronic states (105 atoms): 2,850 s on 32 vCPUs (Intel Xeon).", "optB88-vdW single point on a slab in our DFT code, with a search for lower electronic states (105 atoms): 1,194 s on 32 vCPUs (Intel Xeon).", "RPBE single point on a slab in our DFT code, with a search for lower electronic states (105 atoms): 1,379 s on 32 vCPUs (Intel Xeon).", "rev-vdW-DF2 force constants of an adsorbate by finite differences in our DFT code, 3 runs (105 atoms): 1,087 to 3,040 s each on 16 vCPUs (AMD EPYC, Intel Xeon)."]}